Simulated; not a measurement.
{"formula": "MgAl2SiN4", "space_group": "I-42m", "property": "point defect", "of": {"defect": "N vacancy"}, "method": {"name": "r²SCAN supercell at one k-point, searched from several starting structures in PBEsol, corrected for its size, and set against HSE06's band edges", "program": "VASP 6.6.1, with our DFT code for the band edges and the permittivity, and pydefect 0.10.1 for the correction", "known_error": "Seven anion vacancies' levels were 0.6 eV from measured ones on average; formation energies were 0.5 eV off for Schottky and Frenkel pairs, nearly all in halides, and a like calculation of neutral oxygen vacancies was 0.8 eV off."}, "notes": ["Charges from +3 to −1 were calculated, in a supercell of 80 atoms whose images lie 9.5 Å apart. There, at one mean-value k-point, away from Γ, VASP relaxed 13 defect structures with PBEsol, and then, with r²SCAN, the best at each charge that the defect held. A relaxation stops, often at its first step in the second functional, once it is predicted to gain under 4 meV more in the first or 8 meV in the second, and that gain is counted. One that runs out of steps may have up to 50 meV left. The size correction (after Kumagai and Oba) uses a static permittivity of 7.8 to 8.6 by axis.", "Aligned by the mean electrostatic potential, HSE06's valence-band top lies 0.69 eV below r²SCAN's, and its conduction-band bottom 0.01 eV below r²SCAN's, whose gap is 3.80 eV with the supercell's settings. Unless it is said below, a deep level stays put while those edges move, so its depth changes by that edge's shift.", "The remaining notes are on the crystal's structure and ground state.", "The gap in r²SCAN is typically 20 to 30% too narrow, by our tests."], "caution": "Some of these results are doubtful; see the notes after them.", "structure": {"cell": {"a": 4.466, "c": 8.417}, "sites": [["Mg", "2a", 0, 0, 0], ["Al", "4d", 0, 0.5, 0.25], ["Si", "2b", 0, 0, 0.5], ["N", "8i", 0.2211, 0.2211, 0.3737]], "relaxed_in": "r²SCAN", "starting_structure": "a calculated one from the Alexandria database"}, "values": {"host_band_gap_eV": 4.48, "stable_charges": [3, 2, 1, 0], "transition_levels": [{"charges": "+3/+2", "above_valence_band_eV": 0.65, "below_conduction_band_eV": 3.83}, {"charges": "+2/+1", "above_valence_band_eV": 1.05, "below_conduction_band_eV": 3.43}, {"charges": "+1/0", "above_valence_band_eV": 3.95, "below_conduction_band_eV": 0.54}], "formation_energy_with_fermi_level_at_valence_band_top_eV": {"+3": -2.25, "+2": -1.6, "+1": -0.56, "0": 3.39, "-1": 8.01}, "formation_energy_with_fermi_level_in_mid_gap_eV": 1.69, "growth_for_these_energies": {"favours_the_defect": "most", "chemical_potentials_from_elements_at_0_K_eV": {"N": -2.58}, "in_equilibrium_with": ["the phases into which the crystal would decompose, in its place", "elemental Si", "solid MgSiN₂ from the Materials Project", "solid Mg₂Si from the Materials Project"]}, "opposite_growth": {"chemical_potentials_from_elements_at_0_K_eV": {"N": -1.03}, "in_equilibrium_with": ["the phases into which the crystal would decompose, in its place", "N₂ gas at 1000 K and 1 bar"], "adds_to_formation_energy_eV": 1.56}, "unpaired_electrons": {"+3": 0, "+2": 1, "+1": 0, "0": 1}, "capture_of_a_carrier": {"charge_before": 2, "captures": "electron", "zero_phonon_line_eV": 3.43, "relaxation_energy_eV": 1.03, "mean_phonon_energy_meV": 63, "huang_rhys_factor": 16.4, "classical_barrier_to_nonradiative_capture_eV": 1.41, "emission_peak_if_radiative_eV": 2.4, "emission_width_at_300_K_eV": 0.65}}, "ground_state": {"method": "r²SCAN", "program": "our DFT code", "energy_above_hull_meV_per_atom": 43, "magnetic_order": "none"}, "notes_on_the_results": {"notes": ["No negative state was found to be stable in the gap (though the crossing (0/−1) lies only 0.14 eV inside the conduction band).", "At a charge of +3, its nearest Si (at first 1.75 Å away) moves about 0.45 Å outwards, its 2 nearest Al (at first 1.90 Å away) move about 0.45 Å outwards, and its nearest Mg (at first 2.06 Å away) moves about 0.25 Å outwards. At a charge of +2, with one unpaired electron and 54% of the atoms' spin on five N and one Si, its nearest Si (at first 1.75 Å away) moves about 0.25 Å outwards, its 2 nearest Al (at first 1.90 Å away) move about 0.25 Å outwards, and its nearest Mg (at first 2.06 Å away) moves about 0.1 Å outwards. At a charge of +1, its nearest Si (at first 1.75 Å away) moves about 0.05 Å outwards, its 2 nearest Al (at first 1.90 Å away) move about 0.1 Å outwards, and its nearest Mg (at first 2.06 Å away) moves by under 0.05 Å on average. At a charge of 0, with one unpaired electron, its nearest Si (at first 1.75 Å away) moves by under 0.05 Å on average, its 2 nearest Al (at first 1.90 Å away) move by under 0.05 Å on average, and its nearest Mg (at first 2.06 Å away) moves about 0.1 Å inwards.", "These energies put the crystal 43 meV per atom above its competing phases of other formulas, so it is taken as level with them, which narrows the chemical potentials' range or fixes them.", "At a charge of +2 the defect can capture an electron from the conduction-band bottom, which frees 3.43 eV. The atoms then move, by 1.8 amu^½ Å in mass-weighted distance, and give 1.03 eV to phonons, so the emission peaks at 2.40 eV. Of that relaxation, 0.22 eV is the correction for the cell's size, mostly for the ions' polarisation beyond it. The motion and its forces are only those within the cell. By the forces that set off that motion, the phonons' mean energy is 63 meV, and so the Huang–Rhys factor is 16. That makes the band 0.60 eV wide at half its height in the cold, and 0.65 eV at 300 K. The two states' parabolas cross 1.4 eV up, which is the classical barrier to capture without light. Any error in HSE06's gap passes into these energies. Stiff modes rule the phonons' mean energy, so the Huang–Rhys factor is a lower bound. In our tests in GaN, this method's emission peaks were 0.15 to 0.9 eV too low.", "N₂ is taken as no richer than at 1000 K and 1 bar, and all else is at 0 K. With the Fermi level less than 0.80 eV above the valence-band top its energy is below zero, so it would form until it had pushed the Fermi level back.", "The size correction reaches 2.0 eV, so the energy at a charge of +3 is less sure. The level (+3/+2) lies inside r²SCAN's own valence band, and would leave the gap if it moved with that edge to HSE06's. HSE06 often makes so wide a gap too narrow, by a few tenths of an eV or, in the widest, by over 2 eV, so levels may lie further from one edge or both than is given, and one just inside the true gap may be missed. The edges' error also passes into the formation energies of charged states, and of those with a shallow or localised carrier."]}, "run_times": {"this_property": ["Our DFT code, r²SCAN single point (8 atoms, 5×5×5 k-mesh): 6 s on 4 vCPUs (AMD EPYC).", "Our DFT code, HSE06 single point with band energies (8 atoms, 75 k-points, bands at 4 k-points): 20 s on 16 vCPUs (AMD EPYC).", "Our DFT code, r²SCAN single point with band energies (8 atoms, 245 k-points, bands at 4 k-points): 7 s on 4 vCPUs (AMD EPYC).", "Our DFT code, r²SCAN DFPT Γ-point phonons, permittivity and Born charges with their ground state (8 atoms, 5×5×5 k-mesh, further k-points of its own for the field's response): 16 s on 4 vCPUs (Intel Xeon 6975P-C).", "pydefect, finite-size charge corrections, 16 runs: 2 to 3 s each on 4 vCPUs (AMD EPYC), summing to 36 s.", "Its runs, timed or not, include those on the perfect crystal, and any on an element, but not those behind its hull of competing phases."]}}